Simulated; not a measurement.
{"formula": "SrGd2O4", "space_group": "Pnma", "property": "surface energy and band edges", "of": {"face": "(1 0 0)", "termination": "half a plane of Sr, with O at 0.35 Å, O at 1.20 Å and Gd at 1.69 Å beneath it as cut"}, "method": {"name": "r²SCAN on a slab, with HSE06 for the band edges that are marked so", "program": "dft", "known_error": "Magnets with a gap are untested, and on ten faces of other crystals ionisation energies were on average 0.8 eV too low in r²SCAN and 0.4 eV off in HSE06, and up to 1.7 and 1.1 too low."}, "notes": ["The slab was started in the crystal's magnetic order, and no other was tried at the face.", "The band edges are the crystal's own, and leave out the face's states in the gap.", "The moments are sizes, for each element's outermost atoms, however deep those lie. Each is within a sphere whose radius is about 0.4 of its atom's shortest bond, so a change in that bond at the face changes the value by that alone.", "The cut leaves half of one plane on each side, and a face that ends in a whole plane can have very different values.", "The cut breaks 14.3 Sr–O (2.64 to 2.94 Å) and 4.8 Gd–O (2.29 Å) bonds per nm², for the two new faces together.", "The slab's atoms weren't shaken in DFT, so any distortion that orders the orbitals at the face may have been missed. In our tests with a U on six faces whose ions have a choice of orbitals, shaking lowered two surface energies, by 12 and 23%.", "The slab is bare and stoichiometric. A learned potential (PET-OMat, with Tb for Gd) chose its cut and starting positions, from which r²SCAN relaxed it, with its middle held. A reconstruction may have been missed.", "The remaining notes are on the crystal's structure and ground state.", "The gap in r²SCAN is typically 20 to 30% too narrow, by our tests.", "r²SCAN can choose the wrong magnetic order, or give one to a crystal that really has none."], "caution": "Some of these results are doubtful; see the notes after them.", "structure": {"cell": {"a": 10.131, "b": 3.47, "c": 12.054}, "sites": [["Sr", "4c", 0.2508, 0.25, 0.1487], ["Gd", "4c", 0.4176, 0.25, 0.3888], ["Gd", "4c", 0.4255, 0.25, 0.8875], ["O", "4c", 0.009, 0.25, 0.2841], ["O", "4c", 0.1302, 0.25, 0.5185], ["O", "4c", 0.2146, 0.25, 0.8195], ["O", "4c", 0.4273, 0.25, 0.5794]], "relaxed_in": "r²SCAN", "starting_structure": "a measured one from the Crystallography Open Database", "slab": {"atoms": 84, "thickness_A": 30.4, "surface_cell": {"a": 3.47, "b": 12.05, "gamma": 90.0}}}, "values": {"surface_energy_J_per_m2": 1.08, "ionisation_energy_eV": 4.07, "electron_affinity_eV": 0.09, "ionisation_energy_hse06_eV": 4.77, "electron_affinity_hse06_eV": -0.3, "gap_at_face_eV": 2.91, "empty_surface_states_below_conduction_bottom_eV": 1.07, "tensile_surface_stress_averaged_over_directions_N_per_m": -0.4, "outer_atoms_move_out_from_slab_middle_A": {"Sr": -0.24}, "moment_within_spheres_of_topmost_atoms_μB": {"Gd": 6.82}, "their_moment_within_spheres_in_the_crystal_μB": {"Gd": 6.85}}, "ground_state": {"method": "r²SCAN", "program": "dft", "energy_above_hull_meV_per_atom": 0, "magnetic_order": "antiferromagnetic"}, "notes_on_the_results": {"notes": ["The lowest of the face's empty states lies only 1.16 eV under the vacuum level, and so may reach well outside the face."]}, "run_times": {"this_property": ["The learned potential PET-OMat, first guess at the structure, which DFT may not use (28 atoms): 8 s on 4 vCPUs (Intel Xeon).", "The learned potential PET-OMat, screening and relaxations of candidate slabs, 4 runs: from 58 s (at most 96 atoms, 1 face) to 8.0 min (at most 200 atoms, 7 faces) on 16 vCPUs, summing to 13 min.", "r²SCAN relaxation in a fixed cell, 6 runs (spin-polarised, cell with vacuum): from 4.8 min (28 atoms, 10 k-points, 8 steps) to 80 min (84 atoms, 14 k-points, 8 steps) on 16 vCPUs, summing to 3.6 h.", "r²SCAN single point, 3 runs (28 atoms, spin-polarised): from 93 s (24 k-points) to 4.1 min (12 k-points, cell with vacuum) on 4 vCPUs (AMD EPYC), summing to 8.5 min.", "r²SCAN single point, 12 runs (spin-polarised): from 33 s (28 atoms, 36 k-points) to 29 min (84 atoms, 18 k-points, cell with vacuum) on 16 vCPUs, summing to 1.7 h.", "r²SCAN single point (84 atoms, 64 k-points, spin-polarised, cell with vacuum): 49 min on 32 vCPUs (AMD EPYC).", "r²SCAN single point with band energies, 3 runs (bands at 23 k-points, spin-polarised, cell with vacuum): from 10 min (56 atoms, 12 k-points) to 59 min (84 atoms, 18 k-points) on 16 vCPUs (AMD EPYC), summing to 1.7 h.", "r²SCAN single point with band energies, 2 runs (28 atoms, bands at 1 k-point, spin-polarised): 98 s (12 k-points) and 2.0 min (24 k-points) on 4 vCPUs (AMD EPYC).", "HSE06 single point with band energies (28 atoms, 12 k-points, bands at 1 k-point, spin-polarised): 7.3 min on 16 vCPUs (AMD EPYC).", "HSE06 single point, 2 runs (spin-polarised, cell with vacuum): 24 min (28 atoms, 8 k-points) and 51 min (56 atoms, 4 k-points) on 16 vCPUs (AMD EPYC).", "HSE06 single point (56 atoms, 10 k-points, spin-polarised, cell with vacuum): 87 min on 32 vCPUs (AMD EPYC).", "Together these used 210 vCPU-hours.", "These runs were for 4 cuts of its faces together."]}}